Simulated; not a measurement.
{"material": "amorphous Dy₀.₉Si₀.₁O₁.₃₃N₀.₁₅ on 4H-SiC", "family": "amorphous insulators on GaN and silicon carbide", "design": {"channel": "4H-SiC", "host": "Dy", "guest": "Si", "share": 0.1, "nitrogen": 0.1}, "what": "one cell of amorphous Dy₀.₉Si₀.₁O₁.₃₃N₀.₁₅", "formula": "Dy36N6O53Si4", "method": "Quenched from the melt with the learned potential PET-MAD, which also gave the vibrations, and relaxed with its cell in r²SCAN (our DFT code). The gap with vibrations is from one snapshot, so its difference from the gap at rest is noisy. A gap is at Γ. It passes over one filled level for every 20 anions, and up to as many empty ones that are spread over fewer than ten atoms. The optical permittivity is from r²SCAN in VASP.", "check_against_measurements": {"summary": "Barriers for holes were compared with 18 photoemission values from three groups, mostly of simple oxides on GaN. A change of insulator within one group's values was 0.63 eV off, against 1.03 eV for predicting no change, but among the metal oxides alone it was hardly better than predicting no change. Barriers for electrons failed the same check (1.6 eV off, no better than no change), and oxynitrides, the interface's own dipole and the other properties are unchecked.", "properties": {"barrier for holes": {"bar": "missed, with an error in a change of 0.63 eV, where 0.5 was allowed and predicting no change gives 1.03", "least_change_taken_as_resolved": "0.65 eV"}}, "failed": {"barrier for electrons": "an error in a change of 1.63 eV, against a bar of 0.50 and 1.60 for predicting no change"}}, "known_limit": "Against 12 measured cases on GaN and SiC, ten of this method's conduction edges were within about 0.8 eV, as often high as low. MgO's was about 3 eV too low, and that of an oxide of Al and Ti 1.5 eV too high. So a change in the barrier for electrons between insulators was no better than predicting none. Where our DFT code holds a lanthanide's 4f shell in the core, it uses pslibrary's PAW files with an added f projector. That projector was set by agreement with VASP, so a repeat in VASP isn't wholly independent.", "caveats": ["The learned potential treated Dy as Y. DFT has Dy with its 4f shell in the core, so the edges leave out any 4f levels.", "By our own rule, a cell is partly crystallised if its cations' strongest Bragg peak is over half a perfect crystal's. Glassy ones have 0.15 to 0.4 of it, and some lie between.", "The hybrid's gaps of these glasses can miss those of real films by about 2 eV either way. Silica's is 9.9 eV against a measured 8.9 (Afanas'ev and Stesmans, 2000), and MgO's barriers on GaN are 2.3 eV for holes and 0.1 for electrons, against a measured 1.2 and 2.8 (Supardan and colleagues, 2019)."], "quench_ps": 13.8, "partly_crystallised": false, "density_g_cm3": 7.891, "optical_permittivity_zz": 3.978, "gap_ev": {"r2scan": 3.382, "hse06": 4.2, "dielectric_dependent_pbe0": 4.939, "dielectric_dependent_pbe0_with_vibrations": 4.823}, "cations": {"Dy": {"anions_around": 6.111, "median_bond_angstrom": 2.294}, "Si": {"anions_around": 4.0, "median_bond_angstrom": 1.674}}, "largest_force_left_ev_angstrom": 0.053, "structure_from_learned_potential": {"lattice_angstrom": [[11.351, 0.0, 0.0], [0.0, 11.351, 0.0], [0.0, 0.0, 11.351]], "sites_fractional": [["Dy", 0.1981, 0.2148, 0.0412], ["Dy", 0.6939, 0.1024, 0.063], ["Dy", 0.9051, 0.3961, 0.598], ["Dy", 0.9001, 0.9595, 0.4905], ["Dy", 0.0074, 0.6618, 0.0864], ["O", 0.3895, 0.0139, 0.4058], ["O", 0.9009, 0.7472, 0.9497], ["Dy", 0.5723, 0.9251, 0.4405], ["O", 0.2429, 0.074, 0.6215], ["O", 0.509, 0.4258, 0.7339], ["O", 0.0425, 0.3641, 0.4392], ["O", 0.5884, 0.9377, 0.242], ["O", 0.5242, 0.3368, 0.5144], ["Dy", 0.4318, 0.0589, 0.2173], ["O", 0.8763, 0.1551, 0.157], ["O", 0.0732, 0.5684, 0.2605], ["O", 0.3278, 0.3343, 0.637], ["O", 0.8146, 0.7801, 0.7108], ["Dy", 0.3291, 0.5154, 0.0652], ["O", 0.5127, 0.1621, 0.7269], ["Dy", 0.3757, 0.2749, 0.8195], ["O", 0.6342, 0.8075, 0.8623], ["Dy", 0.1897, 0.9827, 0.7985], ["O", 0.0411, 0.2754, 0.9462], ["Dy", 0.2026, 0.9595, 0.4702], ["N", 0.6077, 0.6699, 0.6725], ["Dy", 0.7018, 0.6531, 0.5], ["Dy", 0.9186, 0.1844, 0.8206], ["O", 0.3457, 0.2953, 0.15], ["O", 0.3603, 0.8734, 0.7581], ["O", 0.5196, 0.4475, 0.1483], ["O", 0.5105, 0.0017, 0.0253], ["O", 0.8189, 0.2623, 0.4618], ["Si", 0.2211, 0.9007, 0.1135], ["N", 0.1025, 0.8263, 0.1633], ["Dy", 0.2509, 0.7261, 0.8642], ["Dy", 0.9121, 0.5186, 0.3398], ["Si", 0.6628, 0.8009, 0.7154], ["O", 0.7847, 0.2611, 0.9654], ["O", 0.3393, 0.8571, 0.1887], ["Dy", 0.0873, 0.4442, 0.8657], ["O", 0.8767, 0.0465, 0.6749], ["O", 0.8079, 0.3911, 0.2314], ["O", 0.267, 0.7767, 0.4693], ["Dy", 0.8424, 0.914, 0.8669], ["Dy", 0.5204, 0.6028, 0.8301], ["Dy", 0.6576, 0.3027, 0.3689], ["O", 0.4169, 0.6684, 0.9845], ["Dy", 0.5095, 0.987, 0.8247], ["O", 0.7809, 0.2953, 0.7162], ["O", 0.7987, 0.9348, 0.0673], ["Dy", 0.4212, 0.1663, 0.5291], ["O", 0.7516, 0.8323, 0.4328], ["O", 0.9284, 0.5023, 0.9876], ["O", 0.2622, 0.3789, 0.9342], ["O", 0.6726, 0.5154, 0.9295], ["O", 0.6601, 0.5099, 0.3675], ["Dy", 0.4005, 0.7258, 0.5984], ["Dy", 0.9756, 0.9925, 0.1222], ["Dy", 0.9941, 0.7092, 0.6308], ["N", 0.6143, 0.9253, 0.6496], ["N", 0.568, 0.2098, 0.2019], ["O", 0.2825, 0.1274, 0.8866], ["O", 0.6077, 0.1187, 0.4724], ["O", 0.9999, 0.0236, 0.9131], ["Dy", 0.1505, 0.2398, 0.5601], ["Dy", 0.5007, 0.8157, 0.0834], ["Dy", 0.6548, 0.3333, 0.8529], ["Si", 0.4434, 0.4192, 0.6008], ["O", 0.896, 0.9763, 0.2998], ["O", 0.0393, 0.8429, 0.5006], ["O", 0.2074, 0.0437, 0.1449], ["O", 0.248, 0.8885, 0.9738], ["N", 0.3104, 0.554, 0.253], ["O", 0.1102, 0.804, 0.757], ["O", 0.8434, 0.6538, 0.2069], ["O", 0.7087, 0.0669, 0.8605], ["O", 0.0404, 0.3026, 0.7085], ["Dy", 0.7606, 0.8334, 0.2376], ["Dy", 0.2021, 0.708, 0.3017], ["Dy", 0.4847, 0.5837, 0.3327], ["Dy", 0.6997, 0.535, 0.1374], ["O", 0.0823, 0.2895, 0.1957], ["O", 0.5075, 0.2889, 0.977], ["O", 0.4152, 0.5356, 0.5246], ["O", 0.2818, 0.2532, 0.4176], ["N", 0.882, 0.5775, 0.5194], ["O", 0.6022, 0.6918, 0.1855], ["Dy", 0.8289, 0.6099, 0.8528], ["Dy", 0.6964, 0.1197, 0.6467], ["O", 0.1643, 0.5946, 0.9815], ["Dy", 0.952, 0.2033, 0.3345], ["Si", 0.4902, 0.307, 0.1224], ["Dy", 0.9173, 0.3293, 0.0835], ["Dy", 0.2029, 0.3893, 0.3083], ["O", 0.5203, 0.7379, 0.4395], ["O", 0.3467, 0.6153, 0.7471], ["O", 0.9736, 0.5442, 0.7438], ["O", 0.0546, 0.0962, 0.4565]]}, "structure_after_r2scan": {"lattice_angstrom": [[11.286, -0.224, 0.028], [-0.224, 11.389, 0.001], [0.028, 0.001, 11.292]], "sites_fractional": [["Dy", 0.1971, 0.2142, 0.0404], ["Dy", 0.6951, 0.1018, 0.0661], ["Dy", 0.912, 0.3966, 0.6005], ["Dy", 0.8929, 0.9589, 0.4994], ["Dy", 0.0085, 0.6629, 0.0883], ["O", 0.3883, 0.0069, 0.4036], ["O", 0.8946, 0.7445, 0.955], ["Dy", 0.5721, 0.9252, 0.4389], ["O", 0.2442, 0.0708, 0.6184], ["O", 0.5103, 0.4272, 0.7293], ["O", 0.0452, 0.361, 0.4436], ["O", 0.592, 0.9356, 0.2391], ["O", 0.5254, 0.337, 0.5104], ["Dy", 0.4315, 0.0511, 0.2135], ["O", 0.8705, 0.1542, 0.159], ["O", 0.0719, 0.5703, 0.2604], ["O", 0.3289, 0.3284, 0.6341], ["O", 0.8163, 0.783, 0.7103], ["Dy", 0.3315, 0.5132, 0.0632], ["O", 0.5211, 0.1665, 0.7301], ["Dy", 0.3746, 0.2735, 0.8173], ["O", 0.633, 0.8157, 0.8599], ["Dy", 0.19, 0.9787, 0.7968], ["O", 0.0392, 0.2774, 0.9509], ["Dy", 0.1964, 0.9592, 0.4661], ["N", 0.6008, 0.6776, 0.6692], ["Dy", 0.7009, 0.6515, 0.5006], ["Dy", 0.9135, 0.1845, 0.8262], ["O", 0.3403, 0.3043, 0.1501], ["O", 0.3613, 0.8721, 0.7553], ["O", 0.5233, 0.4483, 0.1503], ["O", 0.513, 0.0006, 0.0223], ["O", 0.8151, 0.2606, 0.4673], ["Si", 0.2233, 0.9015, 0.1114], ["N", 0.1007, 0.8318, 0.1668], ["Dy", 0.2526, 0.7251, 0.8655], ["Dy", 0.9082, 0.5211, 0.3421], ["Si", 0.6643, 0.8063, 0.7125], ["O", 0.7789, 0.2662, 0.9721], ["O", 0.342, 0.8502, 0.1801], ["Dy", 0.0896, 0.4431, 0.8662], ["O", 0.8795, 0.0578, 0.6738], ["O", 0.8052, 0.391, 0.2339], ["O", 0.2517, 0.7709, 0.4742], ["Dy", 0.8421, 0.9124, 0.8717], ["Dy", 0.5181, 0.6007, 0.8257], ["Dy", 0.6577, 0.3049, 0.3649], ["O", 0.4184, 0.6698, 0.9807], ["Dy", 0.5168, 0.9884, 0.8214], ["O", 0.7841, 0.3002, 0.7207], ["O", 0.8001, 0.9334, 0.0697], ["Dy", 0.4191, 0.1637, 0.5248], ["O", 0.7487, 0.8295, 0.432], ["O", 0.9243, 0.5025, 0.9892], ["O", 0.2626, 0.377, 0.9312], ["O", 0.6708, 0.5164, 0.9251], ["O", 0.6628, 0.5109, 0.3651], ["Dy", 0.3941, 0.7218, 0.5948], ["Dy", 0.9751, 0.9955, 0.1257], ["Dy", 0.9968, 0.7103, 0.631], ["N", 0.6248, 0.9323, 0.646], ["N", 0.5622, 0.2103, 0.1994], ["O", 0.2768, 0.1279, 0.8857], ["O", 0.6045, 0.1205, 0.4672], ["O", 0.0005, 0.0261, 0.9182], ["Dy", 0.1496, 0.2358, 0.5628], ["Dy", 0.509, 0.8145, 0.0776], ["Dy", 0.6525, 0.3327, 0.854], ["Si", 0.4448, 0.4169, 0.5969], ["O", 0.8956, 0.9829, 0.3056], ["O", 0.0335, 0.8513, 0.5097], ["O", 0.2268, 0.0442, 0.1451], ["O", 0.2449, 0.8897, 0.9704], ["N", 0.3114, 0.5528, 0.2505], ["O", 0.107, 0.7999, 0.7658], ["O", 0.8463, 0.6544, 0.2117], ["O", 0.7186, 0.0686, 0.8654], ["O", 0.0436, 0.304, 0.712], ["Dy", 0.761, 0.83, 0.2383], ["Dy", 0.2103, 0.7075, 0.2968], ["Dy", 0.4877, 0.5817, 0.3284], ["Dy", 0.7042, 0.5349, 0.1325], ["O", 0.081, 0.2807, 0.1991], ["O", 0.4998, 0.2932, 0.9765], ["O", 0.4158, 0.5324, 0.5221], ["O", 0.2813, 0.2488, 0.416], ["N", 0.8786, 0.5777, 0.5243], ["O", 0.6082, 0.6911, 0.1816], ["Dy", 0.8336, 0.6059, 0.8507], ["Dy", 0.7011, 0.1312, 0.6372], ["O", 0.1659, 0.5922, 0.9866], ["Dy", 0.9479, 0.1978, 0.3393], ["Si", 0.4863, 0.3086, 0.1231], ["Dy", 0.9178, 0.33, 0.0891], ["Dy", 0.2041, 0.3854, 0.3096], ["O", 0.5135, 0.7381, 0.4351], ["O", 0.3407, 0.6111, 0.7459], ["O", 0.98, 0.5426, 0.744], ["O", 0.0526, 0.0951, 0.4591]]}, "run_times": ["r²SCAN and HSE06 on the channel's crystal in our DFT code (8 atoms): 8 s on 16 vCPUs (Intel Xeon).", "melt, quench and vibrations of the glass with PET-MAD, 6 runs (99 atoms): 1,351 to 1,722 s each on 4 vCPUs (AMD EPYC).", "r²SCAN relaxation of the glass in our DFT code, 6 runs (99 atoms): 320 to 994 s each on 16 vCPUs (Intel Xeon).", "levels of the glass in our DFT code, once with HSE06 and twice with dielectric-dependent PBE0, 6 runs (99 atoms): 494 to 2,097 s each on 16 vCPUs (Intel Xeon).", "melt and quench of the insulator on the channel with PET-MAD, 10 runs (276 atoms): 872 to 1,793 s each on 16 vCPUs (AMD EPYC, Intel Xeon).", "r²SCAN relaxation of the stack in our DFT code, 10 runs (372 atoms): 273 to 887 s each on 16 vCPUs (AMD EPYC, Intel Xeon)."]}